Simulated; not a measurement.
{"formula": "CuCd2GaSe4", "space_group": "I-42m", "property": "surface energy and band edges", "of": {"face": "(1 1 0)", "terminations": ["CuGaSe2, with Cd2Se2 at 2.05 Å beneath it as cut", "Cd2Se2, with CuGaSe2 at 2.05 Å beneath it as cut"]}, "method": {"name": "r²SCAN+rVV10 on a slab, with HSE06 for the band edges that are marked so", "program": "dft", "known_error": "In our tests on ten faces, ionisation energies were on average 0.4 eV off in HSE06 and 0.8 in r²SCAN, and up to 1.1 and 1.7 too low (MgO), and seven faces' affinities 0.3 and 0.4 eV off on average, and up to 0.9 and 1.2; the surface energy is untested."}, "notes": ["The cut breaks 4.1 Cd–Se (2.63 Å), 2.1 Cu–Se (2.43 Å) and 2.1 Ga–Se (2.43 Å) bonds per nm², for the two new faces together.", "The slab's two sides differ, so its energy and stress are their means, and any pair of numbers is in the order of the terminations.", "The slab is bare and stoichiometric. A learned potential (PET-OMat) chose its cut and starting positions, from which r²SCAN+rVV10 relaxed it, with its middle held. A reconstruction may have been missed.", "The remaining notes are on the crystal's structure and ground state.", "r²SCAN+rVV10 puts Cu's and Ag's filled d levels too high, so such a compound's gap is typically 0.6 to 1.1 eV too narrow, and can close."], "values": {"mean_surface_energy_J_per_m2": 0.51, "ionisation_energy_eV": [5.38, 5.34], "electron_affinity_eV": [4.82, 4.78], "ionisation_energy_hse06_eV": [5.91, 5.91], "electron_affinity_hse06_eV": [4.55, 4.54], "mean_tensile_surface_stress_averaged_over_directions_N_per_m": 0.5, "outer_atoms_move_out_from_slab_middle_A": [{"Se": 0.24, "Cu": -0.54, "Ga": -0.51}, {"Se": {"least": -0.02, "greatest": 0.34}, "Cd": -0.54}]}, "structure": {"cell": {"a": 5.802, "c": 11.782}, "sites": [["Cu", "2a", 0, 0, 0], ["Cd", "4d", 0, 0.5, 0.25], ["Ga", "2b", 0, 0, 0.5], ["Se", "8i", 0.2499, 0.2499, 0.3895]], "relaxed_in": "r²SCAN+rVV10", "starting_structure": "a calculated one from the Materials Project", "slab": {"atoms": 40, "thickness_A": 20.5, "surface_cell": {"a": 7.18, "b": 7.18, "gamma": 110.3}}}, "ground_state": {"method": "r²SCAN+rVV10", "program": "dft", "energy_above_hull_meV_per_atom": 21, "magnetic_order": "none"}, "run_times": {"this_property": ["The learned potential PET-OMat, first guess at the structure, which DFT may not use (8 atoms): 14 s on 4 vCPUs (AMD EPYC).", "The learned potential PET-OMat, screening and relaxations of candidate slabs, 3 runs (at most 128 atoms): from 33 s (1 face) to 3.0 min (13 faces) on 16 vCPUs, summing to 4.5 min.", "r²SCAN+rVV10 single point, 8 runs (cell with vacuum): from 23 s (24 atoms, 16 k-points) to 2.2 min (64 atoms, 15 k-points) on 16 vCPUs (AMD EPYC), summing to 6.7 min.", "r²SCAN+rVV10 single point, 5 runs: from 27 s (24 atoms, 9 k-points, cell with vacuum) to 1.7 min (16 atoms, 105 k-points) on 4 vCPUs (AMD EPYC), summing to 4.2 min.", "r²SCAN+rVV10 relaxation in a fixed cell, 6 runs (cell with vacuum): from 31 s (32 atoms, 16 k-points, 3 steps) to 3.0 min (64 atoms, 8 k-points, 5 steps) on 16 vCPUs (AMD EPYC), summing to 7.8 min.", "r²SCAN+rVV10 single point with band energies, 3 runs (cell with vacuum): from 63 s (32 atoms, 25 k-points, bands at 28 k-points) to 4.3 min (64 atoms, 15 k-points, bands at 18 k-points) on 16 vCPUs (AMD EPYC), summing to 6.8 min.", "r²SCAN+rVV10 single point with band energies, 2 runs (8 atoms, bands at 1 k-point): 18 s (75 k-points) and 19 s (5×5×5 k-mesh) on 4 vCPUs (AMD EPYC).", "HSE06 single point (8 atoms, 75 k-points): 27 s on 16 vCPUs (AMD EPYC).", "HSE06 single point, 2 runs (24 atoms, 9 k-points, cell with vacuum): 6.0 to 16 min each on 16 vCPUs (AMD EPYC).", "HSE06 single point (48 atoms, 6 k-points, cell with vacuum): 4.1 h on 32 vCPUs (AMD EPYC).", "Together these used 145 vCPU-hours.", "These runs were for 3 cuts of its faces together."]}}